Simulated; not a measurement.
{"formula": "Ba2CaZn3Ge4", "space_group": "P-4m2", "property": "optical response and colour of a metal", "method": {"name": "r²SCAN", "program": "dft", "known_error": "In our tests on 21 metals, its reflectance near 633 nm missed the measured one by 4 percentage points in the median, but by 19 to 28 in copper, TiN and AuAl₂, and in an earlier test by 38 in VN."}, "notes": ["The spectrum is that of independent particles, without local fields or spin–orbit coupling. The free electrons' damping isn't calculated, but taken as 0.1 eV. The transitions between bands are smeared by 0.1 eV, and their lifetimes, which would smooth peaks and dips, are left out.", "A reflectance is a flat surface's at normal incidence, and the colour is that of its mirror reflection in daylight. They and ε are means over polarisations. The film is free-standing and has that mean ε, and the sunlight is AM1.5G. The sphere is far smaller than the wavelength, and a value for a range is a mean over photon energy. The dip is the lowest clear local minimum from 390 to 750 nm, and its place is only rough.", "The lowest plasmon is taken as the first energy at which ε₁ rises through zero with an ε₂ under 2, or under 5 if that zero is sharp. The strongest peak of energy loss can lie far higher. Over 8 eV ε₁ often grazes zero, so the plasmon can be many eV wide, and another zero could have counted. Its energy hasn't been tested against measurement."], "structure": {"cell": {"a": 4.601, "c": 11.251}, "sites": [["Ba", "2g", 0, 0.5, 0.2643], ["Ca", "1a", 0, 0, 0], ["Zn", "1b", 0.5, 0.5, 0], ["Zn", "2g", 0, 0.5, 0.6225], ["Ge", "1c", 0.5, 0.5, 0.5], ["Ge", "1d", 0, 0, 0.5], ["Ge", "2g", 0, 0.5, 0.8492]], "relaxed_in": "r²SCAN", "starting_structure": "a calculated one from the Alexandria database"}, "values": {"unscreened_plasma_energy_of_free_electrons_eV": 3.72, "least_unscreened_plasma_energy_over_polarisations_eV": 1.04, "polarisation_of_plasmon_and_onset": "across c", "lowest_plasmon_eV": 11.98, "interband_onset_eV": null, "reflectance_percent": {"450 nm": 51, "550 nm": 45, "633 nm": 49, "650 nm": 49}, "permittivity_at_633_nm": {"ε1": 3.9, "ε2": 19}, "dip_in_reflectance": {"wavelength_nm": 520, "reflectance_percent": 44}, "interband_ε2": {"0.5 eV": 35, "0.75 eV": 20, "1 eV": 14, "1.25 eV": 12, "1.5 eV": 19, "2 eV": 19, "3 eV": 15, "5 eV": 6.5}, "colour_CIELAB": {"L*": 74, "a*": 5, "b*": -4, "C*": 6}, "sunlight_absorbed_by_an_opaque_piece_percent": 47, "daylight_through_a_10_nm_film_percent": 28, "width_of_hyperbolic_range_eV": 0.22, "absorption_of_a_small_sphere_in_water_um2_per_um3": {"400 to 700 nm": 14, "700 to 1350 nm": 6.9}, "mean_interband_ε2_from_800_to_2500_nm": 18}, "ground_state": {"method": "r²SCAN", "program": "dft", "energy_above_hull_meV_per_atom": 115, "magnetic_order": "none"}, "notes_on_the_results": {"notes": ["The free electrons' plasma energy is 3.72 eV (4.5 across c and 1.0 along c). The plasmon is given for light polarised across c, where the crystal conducts best. That polarisation's ε₁ first rises through zero at 1.40 eV, but with an ε₂ of 15 that is too damped to count as a plasmon. The lowest zero that is sharp, or has little loss, is the plasmon at 11.98 eV.", "Up to 8 eV, the mean ε₂ of the transitions between bands has a local peak of 19 at 1.9 eV. For light polarised across c, the ε₂ of the transitions between bands is already over 1 at 0.3 eV, the lowest energy that is looked at, so no onset is given. A clear window, in which it stays under 1 just above the plasmon, is looked for only where the plasmon lies under 5 eV.", "At 633 nm, by axis, ε is 2.6 + 15i across c and 6.4 + 28i along c. Depending on the polarisation, it reflects 46% across c and 56% along c, a contrast of 10 points.", "The absorption of a small sphere of it in water has no strong, clear peak between 0.5 and 5 eV, but rises to 81 μm² per μm³ by 5 eV. The sphere's plasmon needs ε₁ near −3.5 and a small ε₂.", "From 0.71 eV to 0.93 eV the crystal is hyperbolic: ε₁ is negative for one polarisation and positive for another, and in both larger in size than ε₂. The loss matters least at 0.90 eV, where ε is −20 + 18i across c and 16 + 15i along c. Its lower end is set by the positive ε₁, and just beyond it ε is 17 + 17i along c. Its upper end is set by the negative ε₁, and just beyond it ε is −17 + 17i across c."]}, "run_times": {"this_property": ["r²SCAN single point with independent-particle optics (10 atoms, 256 k-points, 128-point k-mesh for the optics, 145 bands, k·p interpolation between the k-points): 2.5 min on 4 vCPUs (AMD EPYC)."]}}